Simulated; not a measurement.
{"formula": "Nb6CrGa2", "space_group": "P-62m", "property": "electric field gradients and quadrupole couplings", "method": {"name": "r²SCAN", "program": "dft", "known_error": "In our tests on 74 crystals, 83 quadrupole couplings of various elements lay typically 10% from the measured ones, and within 25% four times in five, though small ones can be far off."}, "notes": ["The gradients are for atoms at rest. Vzz is the tensor's principal value of largest size. A coupling is the size of eQVzz/h, for the isotope's tabulated quadrupole moment Q (Stone, IAEA, INDC(NDS)-0833, 2021). A site's number counts its element's sites in the structure's order.", "The remaining notes are on the crystal's structure and ground state.", "r²SCAN puts the magnetic metals Cr, Fe and Co too low in energy beside many of their compounds, so one that has been made can seem unstable, most of all where that element is among its competing phases."], "caution": "Some of these results are doubtful; see the notes after them.", "structure": {"cell": {"a": 7.26, "c": 3.317}, "sites": [["Nb", "3f", 0.4133, 0, 0], ["Nb", "3g", 0.7421, 0, 0.5], ["Cr", "1a", 0, 0, 0], ["Ga", "2d", "1/3", "2/3", 0.5]], "relaxed_in": "r²SCAN", "starting_structure": "a calculated one from the Alexandria database"}, "values": {"sites": {"Nb1": {"Vzz_1e21_V_per_m2": 7.09, "asymmetry": 0.93, "isotope": "93Nb", "quadrupole_coupling_size_MHz": 54.8, "highest_NQR_line_MHz": 8.46}, "Nb2": {"Vzz_1e21_V_per_m2": 1.29, "asymmetry": 0.19, "isotope": "93Nb", "quadrupole_coupling_size_MHz": 10.0, "highest_NQR_line_MHz": 1.66}, "Cr": {"Vzz_1e21_V_per_m2": 4.65, "asymmetry": 0.0, "isotope": "53Cr", "quadrupole_coupling_size_MHz": 16.9, "highest_NQR_line_MHz": 8.44}, "Ga": {"Vzz_1e21_V_per_m2": 6.7, "asymmetry": 0.0, "Vzz_axis": "along c", "isotope": "69Ga", "quadrupole_coupling_size_MHz": 27.7, "highest_NQR_line_MHz": 13.8}}}, "ground_state": {"method": "r²SCAN", "program": "dft", "energy_above_hull_meV_per_atom": 114, "magnetic_order": "none"}, "notes_on_the_results": {"notes": ["By Löwdin's projections, Ga's p orbital along the axis of Vzz holds 0.75 electrons, and the two across it 0.90 each on average. These counts move charge from anions to cations, so they compare only between sites with like neighbours, and to about 0.03 electron. In our tests an imbalance of under 0.2 electron followed the gradient poorly.", "At Nb1, Nb2 and Cr, a coarser mesh of k-points may change the gradient by up to a quarter, or by 0.04 × 10²¹ V/m² where it is small.", "Where the asymmetry is near 1, Vzz's sign and axis say little."]}, "run_times": {"this_property": ["r²SCAN single point with electric field gradients (9 atoms, 3,600 k-points): 18 s on 16 vCPUs (AMD EPYC).", "r²SCAN single point with electric field gradients (9 atoms, 1,539 k-points): 32 s on 4 vCPUs (AMD EPYC).", "r²SCAN single point (9 atoms, 735 k-points): 26 s on 4 vCPUs (AMD EPYC).", "Together these used 8.7 vCPU-minutes."]}}